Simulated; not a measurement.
{"film": "amorphous In–Ga oxide (In:Ga = 3:1)", "defect": "one added H", "method": "Plane-wave PAW DFT in VASP 6.6.1, with the potentials In_d, Ga_d_GW, Zn, O and H, at 450 eV, in a periodic amorphous cell of about 72 metal atoms, made self-consistent at the one k-point (¼, ¼, ¼). Each run begins with a rough one in PBEsol, which in a charged cell gives a BRMIX warning, as it starts from neutral atoms. Every run is a single point at a structure that r²SCAN relaxed in our DFT code, in a cell that a learned potential had quenched. A defect's structure is a minimum from a search about one site. It needn't be the lowest there, nor its charge the stable one. The cell has one defect for about 100 O, and a uniform background cancels any charge. Its O are matched to the perfect film's by the least movement, which also names any vacant site, and a distance from the defect is from the nearest of that site and its H. r²SCAN and LAK are meta-GGAs, and HSE06 is a screened hybrid. A shift is a core electron's binding energy, as XPS sees it, less its element's mean in the perfect cell. An initial-state shift has no hole, and is that of the depth of r²SCAN's 1s level, for the metals too. A shift with the hole comes from the cost in total energy of taking an electron from one atom's O 1s, In 3d, Ga 2p or Zn 2p shell and out of the cell, while the valence electrons relax, without spin, and the atoms and the other core electrons are held. That cost less the 1s level's depth is set against its mean over eight O, or two atoms of that metal, drawn at random from the perfect cell, and the difference is added to the initial-state shift. A defect's cell is aligned with the perfect one on the levels of the half of the atoms that lie furthest from the defect. The atoms described are any hydroxyl's O, the nearest metal to any H on metal and, where electrons are trapped, the nearby metal or pair of metals whose spheres gain most s electrons in r²SCAN. Beside an H, those must also match the metals that hold the electrons in our DFT code. If that leaves no O or no metal, the most changed one is added, which is that within 4 Å whose 1s level the defect moves most, up or down. In, Ga and Zn count as bonded to O within 2.65, 2.35 and 2.5 Å, and to H within 2.45, 2.2 and 2.25, and H to O within 1.3.", "film's_making": "The film is modelled by 8 cubic, periodic and stoichiometric cells of 180 atoms, with no surface and no hydrogen of their own. A learned potential cooled each from a melt, at 10 K/ps from 1,900 to 700 K, at no pressure. r²SCAN relaxed the cells to zero pressure, though a cube keeps a shear stress of about 1 GPa, and aged them: it put a vacancy (neutral, and +2) or a proton at each O, or a hydride beside each metal atom, relaxed, undid that and relaxed again, and kept any form that was over 0.04 eV lower with no O–O or metal–metal bond. A wider search can still find lower ones. A sputtered or ALD film isn't made so, and its structure may differ.", "known_errors": "An initial-state shift can have the wrong sign beside a defect: in our first 450 or so defects, r²SCAN's hole added 0.4 to 1.0 eV at a hydroxyl, and took 0.3 to 1.0 eV from a metal with trapped electrons, 0.2 ± 0.1 from a hydride's metal and 0.1 ± 0.2 from an O beside a vacancy. Beside a charged defect that was alone, with no free carriers, the shifts would be roughly 0.2 eV higher for each positive charge and lower for each negative one, which can be 100% of them, and that isn't added. The few drawn atoms leave the zero of the shifts with a hole unsure by about 0.04 eV, or 8% of a shift of 0.5 eV. In five defects' cells, a cutoff of 600 eV or four k-points moved r²SCAN's shifts by at most 0.01 eV, or 2% of their mean size. Between gases, such shifts were within about 5% of those of PySCF with all electrons, though each metal had only two or three gases. No larger cell was tried, and no second code has repeated a film.", "lab_check": "Against hydroxyls' measured O 1s shifts in eight crystalline hydroxides and oxyhydroxides, r²SCAN's were 14% (0.16 eV) off on average, mostly too small, which passes our bar of 25%. LAK's and HSE06's were 12% off. In amorphous InGaZnO₄, ZnGa₂O₄ and ZnAl₂O₄, seven separations of O 1s from a metal's line, less the same in that metal's own oxide, were 92% (0.23 eV) off in r²SCAN, which misses that bar, though the sources themselves scatter by 0.1 to 0.3 eV. The shifts of metal–metal bonds in GaSe and InSe had the right sign and were 33% too small, but are too few for a test. No shift at a vacancy or a hydride was checked.", "series": "XPS shifts: added H atoms in amorphous In–Ga oxide (In:Ga = 3:1)", "cell": {"name": "cell 5, site 78", "atoms_with_no_defect": "In54 Ga18 O108", "side_Å": 13.21, "film's_density_g/cm³": 6.51}, "charge": "−1", "hydrogen_is": "a hydroxyl", "atoms_within_4_Å_of_the_defect_or_described_below,_by_their_numbers_in_this_cell,_xyz_in_Å": "H 180: 0.00 0.00 0.00; O 111: 0.90 -0.05 0.40; O 145: -1.45 1.03 0.19; In 41: 1.77 1.60 -0.82; In 0: -0.29 1.68 2.02; In 11: 2.07 -1.83 -0.20; O 156: 0.88 -2.00 -1.84; In 53: -0.27 -1.90 2.29; O 165: 0.82 3.06 0.67; O 157: 0.04 -0.10 3.26; In 4: -3.18 0.04 1.02; O 130: -2.25 -1.85 1.63; O 106: 1.00 -3.13 1.08; In 15: -2.50 2.29 -1.05; O 150: 2.90 0.22 -2.22; O 110: -2.05 -1.14 -2.92; O 90: -2.41 0.97 2.74; O 134: -1.49 -3.47 -0.63; In 21: -0.86 -2.84 -2.58; O 78: 3.83 -0.93 0.28; In 19: 0.40 2.30 -3.23; O 92: -0.83 3.43 -1.88; In 7: 1.62 -0.95 -3.53", "about_this_form": ["In r²SCAN this form's highest filled level lies over the conduction edge or within 0.3 eV of it, so in a larger cell the band may take its electrons.", "Its H is bonded as at charge +1, and metals nearby trap the two further electrons. Except in Ga-rich films with no In, such forms nearly always lie over their site's form at +1 in HSE06, even with the Fermi level at the conduction edge."], "atoms": [{"line": "O 1s of atom 111", "is": "a hydroxyl's O", "neighbours_(and_how_many_O_each_metal_has)": "In at 2.21 Å (5 O), In at 2.22 Å (4 O); H at 0.987 Å", "from_the_defect_Å": 0.99, "in_the_perfect_film": "In at 2.12 Å (5 O), In at 2.15 Å (5 O), In at 2.21 Å (5 O), In at 2.58 Å (7 O)", "moved_from_there_Å": 0.51, "initial-state_shift_in_r²SCAN_eV": 0.85, "of_which_the_change_from_the_perfect_film_eV": 1.24, "shift_with_the_hole_eV": {"r²SCAN": 1.28, "LAK": 1.41, "HSE06": 1.26}}, {"line": "In 3d of atom 41", "is": "a metal with a share of the trapped electrons", "neighbours": "O at 2.09, 2.22, 2.27 and 2.29 Å; nearest metal In at 2.86 Å", "from_the_defect_Å": 2.52, "in_the_perfect_film": "O at 2.08, 2.10, 2.12, 2.15 and 2.28 Å; nearest metal In at 3.13 Å", "moved_from_there_Å": 0.72, "s_electrons_gained_in_r²SCAN": 0.15, "initial-state_shift_in_r²SCAN_eV": 0.35, "of_which_the_change_from_the_perfect_film_eV": 0.11, "shift_with_the_hole_eV": {"r²SCAN": -0.24, "LAK": -0.27, "HSE06": -0.3}}, {"line": "In 3d of atom 19", "is": "a metal with a share of the trapped electrons", "neighbours": "O at 2.11, 2.15, 2.15 and 2.21 Å; nearest metal In at 2.86 Å", "from_the_defect_Å": 3.98, "in_the_perfect_film": "O at 2.04, 2.07, 2.13, 2.16 and 2.19 Å; nearest metal In at 3.32 Å", "moved_from_there_Å": 0.14, "s_electrons_gained_in_r²SCAN": 0.08, "initial-state_shift_in_r²SCAN_eV": 0.28, "of_which_the_change_from_the_perfect_film_eV": 0.2, "shift_with_the_hole_eV": {"r²SCAN": -0.24, "LAK": -0.3, "HSE06": -0.28}}], "other_atoms_within_4_Å": {"columns": "the atom (and its neighbours), its distance from the defect in Å, its initial-state shift in r²SCAN, and the change in that from the perfect film, in eV", "rows": ["O 145 (In3) 1.79 -0.14 0.34", "In 0 (6 O, was 7 O) 2.64 0.02 0.13", "In 11 (5 O) 2.77 0.04 0.08", "O 156 (In3) 2.85 -0.26 0.02", "In 53 (4 O, was 5 O) 2.99 0.50 0.33", "O 165 (In3Ga) 3.24 0.14 -0.07", "O 157 (In3) 3.26 -0.16 0.33", "In 4 (6 O) 3.34 -0.40 0.08", "O 130 (In3Ga) 3.34 0.19 0.11", "O 106 (In3Ga) 3.46 1.19 0.23", "In 15 (5 O) 3.55 -0.31 0.09", "O 150 (In4) 3.66 -0.06 -0.56", "O 110 (In2Ga) 3.75 0.02 -0.02", "O 90 (In4) 3.77 -0.67 0.11", "O 134 (InGa2) 3.83 0.51 0.07", "In 21 (5 O) 3.93 -0.10 -0.07", "O 78 (In2Ga, was In3Ga) 3.95 -0.39 -0.58", "O 92 (In4, was In3) 3.99 -0.28 -0.12", "In 7 (6 O) 4.00 -0.59 -0.39"]}, "initial-state_shifts_in_r²SCAN_of_the_cell's_107_O_other_than_a_hydroxyl's": {"mean_change_from_the_perfect_film_of_the_12_within_4_Å_eV": -0.01, "greatest_eV": {"here": 1.19, "at_the_same_sites_in_the_perfect_film": 0.95}, "number_over_+0.8_eV": {"here": 1, "at_the_same_sites_in_the_perfect_film": 1}}, "rough_addition_to_the_shifts_beside_the_defect_if_it_were_alone,_with_no_background_or_free_carriers,_as_a_point_charge_in_the_film's_calculated_static_permittivity_eV": -0.17, "mean_seconds_for_one_hole_on_16_vCPUs,_with_the_last_two_starting_from_r²SCAN's_orbitals": {"the start in PBEsol": 290, "r²SCAN": 441, "LAK": 699, "HSE06": 2494}, "run_times": ["r²SCAN ground state, with core levels and field gradients, in VASP, 2 runs (180 to 181 atoms): 562 to 741 s each on 16 vCPUs (AMD EPYC).", "single points with a core hole in r²SCAN, then LAK, then HSE06, in VASP, 3 runs (181 atoms): 3,234 to 4,403 s each on 16 vCPUs (AMD EPYC, Intel Xeon).", "LAK ground state, with core levels and field gradients, in VASP (181 atoms): 815 s on 16 vCPUs (Intel Xeon).", "HSE06 ground state, with core levels and field gradients, in VASP (181 atoms): 3,527 s on 16 vCPUs (Intel Xeon)."]}